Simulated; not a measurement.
{"formula": "FrCuO2", "space_group": "Cmcm", "property": "electric field gradients and quadrupole couplings", "method": {"name": "r²SCAN", "program": "dft", "known_error": "In our tests on 74 crystals, 83 quadrupole couplings of various elements lay typically 10% from the measured ones, and within 25% four times in five, though small ones can be far off."}, "notes": ["The gradients are for atoms at rest. Vzz is the tensor's principal value of largest size. A coupling is the size of eQVzz/h, for the isotope's tabulated quadrupole moment Q (Stone, IAEA, INDC(NDS)-0833, 2021).", "We haven't compared a gradient at Fr with measurement, so the known error doesn't cover it.", "The values leave out spin–orbit coupling.", "The remaining notes are on the crystal's structure and ground state.", "Nearly all the compounds of Fr from which the hull is built are copies of like elements' compounds, so a missing competing phase is likelier than usual.", "In our tests on oxides and fluorides of Cu or Ag that is beyond divalent, the gap in r²SCAN was typically 45 to 65% narrower than HSE06's, which may itself be too wide."], "caution": "Some of these results are doubtful; see the notes after them.", "structure": {"cell": {"a": 5.568, "b": 12.168, "c": 5.422}, "sites": [["Fr", "4c", 0, 0.1804, 0.25], ["Cu", "4c", 0, 0.4985, 0.25], ["O", "8f", 0, 0.4003, 0.5028]], "relaxed_in": "r²SCAN", "starting_structure": "a guess, made by putting other elements into another crystal's structure, with its cell estimated from like compounds, by learned potentials and a fit to DFT's volumes"}, "values": {"sites": {"Fr": {"Vzz_1e21_V_per_m2": 16.8, "asymmetry": 0.82}, "Cu": {"Vzz_1e21_V_per_m2": -9.98, "asymmetry": 0.23, "Vzz_axis": "along a", "isotope": "63Cu", "quadrupole_coupling_size_MHz": 53.1, "highest_NQR_line_MHz": 26.8}, "O": {"Vzz_1e21_V_per_m2": -10.9, "asymmetry": 0.1, "isotope": "17O", "quadrupole_coupling_size_MHz": 6.76, "highest_NQR_line_MHz": 2.03}}}, "ground_state": {"method": "r²SCAN", "program": "dft", "energy_above_hull_meV_per_atom": 0, "magnetic_order": "none"}, "notes_on_the_results": {"notes": ["By Löwdin's projections, Cu's d orbitals hold 9.14 electrons, and dxy + dx²−y² − (dxz + dyz)/2 − dz² is −0.69, with z along the axis of Vzz. These counts move charge from anions to cations, so they compare only between sites with like neighbours, and to about 0.03 electron. A positive imbalance makes Vzz more positive, but uneven p orbitals, which aren't counted, often outweigh it.", "Where the asymmetry is near 1, Vzz's sign and axis say little."]}, "run_times": {"this_property": ["r²SCAN single point with electric field gradients (8 atoms, 200 k-points): 20 s on 4 vCPUs (Intel Xeon).", "r²SCAN single point (8 atoms, 200 k-points): 31 s on 4 vCPUs (Intel Xeon).", "Together these used 3.4 vCPU-minutes."]}}